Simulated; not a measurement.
{"material": "amorphous SiO₂/largely crystalline HfO₂ with an oxide layer of 75% Al and 25% Y", "family": "dipole layers between amorphous silica and largely crystalline hafnia", "design": {"dopant": "Al", "codopant": "Y", "share": 25}, "added_cations_1e14_per_cm2": {"Al": 5.44, "Y": 1.81}, "method": "Learned potentials made this structure. NEP89 quenched the two films, and PET-MAD relaxed them, and then, with every mass set to 25 u, melted the middle of the stack at 5000 K, held it at 3200 K for 4.5 ps, cooled it to 1400 K in 9 ps and then to 100 K, and relaxed it. r²SCAN at 500 eV (PAW, Γ point, dipole correction) then relaxed it for up to 12 steps, towards 0.12 eV/Å. Atoms tagged 0 stayed where the potentials put them, and those tagged 2 moved as one body. The undoped stacks' and crystalline oxides' values were calculated beforehand in the DFT code, with the same PAW files. A threshold shift is the vacuum step of a blank, which is the same stack with a layer of HfO₂, less this stack's.", "check_against_measurements": "This method missed its check: for six elements, differences between mean shifts were 0.32 V off, where 0.25 was allowed and predicting no change gives 0.44. That supports a large change's direction, and not its size. The other quantities are unchecked. Measured with Al alone, in other stacks: +40 mV for each 10¹⁴/cm² (Suarez-Segovia et al., IEEE Electron Device Letters), and +0.12 V for 0.56 nm of its oxide (Zheng et al., IEEE Transactions on Electron Devices, 2022). Measured with Y alone, in other stacks: −0.14 V for 0.1 nm of its oxide, and −0.22 V for 0.7 nm (Zheng et al., IEEE Transactions on Electron Devices, 2022).", "limits": "There is no silicon channel, gate metal or fixed charge, and the layer was put at the interface by hand. The potentials have no explicit long-range electrostatics. PET-MAD's energies favour large dipoles more than r²SCAN's do, so it probably exaggerates differences between layers. The slab's free faces can set its gap. The melt's height is fixed by an assumed volume for each oxide, which the added thickness mostly repeats.", "note": "This is one small glass. Its step scatters from glass to glass by 0.6 to 1.2 V, depending on the layer, so only the mean of many is a prediction. A state's shares are as the DFT code divides it among the atoms, and another division would give other shares.", "zero_of_the_shifts": "The blank only adds HfO₂ to HfO₂, which should shift nothing, yet its vacuum step lies 0.26 ± 0.05 V from that of the stack with no layer, for an unknown cause. So the zero of these shifts is unsure by about that much, and those from the blank were mostly more negative than the measured ones. This layer's mean shift is negative from the blank and positive from the stack with no layer, so the calculation doesn't show which way it moves a threshold.", "threshold_shift_of_all_cells_V": {"mean": -0.074, "standard_error": 0.081, "cells": 128, "mean_from_the_stack_with_no_layer": 0.19}, "r2SCAN": {"vacuum_step_hafnia_less_silica_eV": -1.879, "slab_gap_eV": 3.019, "highest_filled_state_shares": {"O": 0.95, "Si": 0.05, "Hf": 0.0, "Al": 0.0, "Y": 0.01}, "lowest_empty_state_shares": {"O": 0.4, "Si": 0.0, "Hf": 0.6, "Al": 0.0, "Y": 0.0}, "threshold_shift_V": 1.105, "largest_force_left_eV_per_angstrom": 0.084, "dopants": {"Al": {"effective_coordination_number": 4.12, "oxygen_bond_angstrom": 1.792, "share_of_its_oxygens_on_Si": 0.29, "share_of_its_oxygens_on_Hf": 0.71}, "Y": {"effective_coordination_number": 3.14, "oxygen_bond_angstrom": 2.153, "share_of_its_oxygens_on_Si": 1.0, "share_of_its_oxygens_on_Hf": 0.17}}, "Si_O_Si_bridges": 38, "oxygens_on_one_Si": 20, "O_O_bonds": 0}, "structure_from_the_learned_potentials": {"cell_angstrom": [10.5, 10.5, 29.0], "elements": "O O O O O O Si O O O O Si O Si O O O O O O Si Si O O O Si O O Si Si O O Si O O O Si Si O O O Si O Si O Si O O O O O Si Si Si O O Si Si O Si O Si O Si O O O Si O O O Si O O O Hf O O O Hf Hf Hf O O O Hf Hf O O O O O O O O O O O Hf O O Hf O Hf O Hf O O Hf Hf O O Hf O O Hf Hf Hf O O O O O Hf Hf Hf O O O O O O Hf O O O Hf Hf O O Hf Hf O O Al Y Al O O Al O Al O Al O O O Al O Y O O O O", "tags": "10001101011011010100010001101011110100110100101110011000110110110010001012112222121121221212222111111221211221212112211222212111121221121112221211111111111111111111", "positions_angstrom": [[4.123, 1.601, 13.006], [0.661, 9.747, 8.324], [6.392, 0.08, 6.06], [7.056, 6.276, 7.949], [0.976, 1.811, 12.815], [6.712, 4.214, 9.802], [3.548, 4.322, 8.571], [0.052, 9.708, 12.344], [1.014, 5.761, 5.701], [2.01, 8.984, 10.746], [10.249, 2.68, 15.521], [2.032, 4.522, 6.0], [3.622, 6.387, 12.163], [6.211, 9.476, 10.02], [0.21, 8.219, 6.206], [8.563, 2.009, 9.568], [8.786, 9.761, 7.049], [3.717, 5.314, 9.812], [6.623, 9.384, 8.474], [3.448, 2.837, 9.218], [7.683, 5.137, 8.88], [2.515, 5.769, 16.434], [4.848, 4.446, 7.602], [6.923, 8.059, 6.124], [3.56, 4.6, 5.348], [10.245, 6.185, 9.759], [5.154, 4.271, 11.876], [0.083, 6.417, 8.113], [1.604, 10.16, 9.586], [8.781, 2.547, 8.074], [5.643, 8.04, 10.369], [2.656, 3.91, 11.847], [0.489, 6.994, 14.344], [0.023, 8.152, 15.309], [0.452, 0.403, 5.946], [4.729, 3.058, 15.1], [10.4, 6.648, 6.503], [6.131, 1.59, 6.627], [0.461, 5.069, 10.632], [8.08, 8.099, 14.381], [1.228, 3.154, 5.551], [3.51, 2.384, 14.271], [7.602, 1.926, 7.186], [0.953, 1.858, 6.512], [10.35, 7.654, 10.539], [5.069, 4.354, 5.995], [8.632, 5.943, 9.889], [5.089, 10.441, 10.799], [6.694, 2.11, 11.476], [2.431, 1.623, 7.122], [10.278, 2.245, 7.566], [0.175, 0.792, 11.945], [8.034, 1.228, 10.851], [3.51, 1.493, 8.314], [5.62, 2.829, 5.675], [5.017, 1.381, 7.78], [6.688, 8.727, 13.8], [6.582, 3.844, 11.365], [8.871, 6.285, 6.016], [3.727, 4.979, 11.425], [0.731, 0.748, 10.394], [7.275, 6.494, 6.358], [7.713, 4.48, 12.307], [0.712, 8.394, 11.665], [2.263, 4.556, 7.612], [8.531, 4.134, 7.942], [7.586, 10.21, 10.629], [10.399, 9.663, 6.879], [6.222, 5.468, 5.603], [3.064, 0.186, 9.123], [1.152, 7.47, 12.906], [7.186, 9.444, 6.938], [2.148, 4.406, 17.139], [4.074, 10.257, 23.639], [5.638, 8.063, 17.61], [9.233, 7.841, 19.397], [9.311, 2.61, 21.638], [7.571, 7.817, 23.594], [7.577, 10.259, 23.642], [5.822, 3.858, 23.222], [5.923, 2.228, 19.465], [7.573, 1.199, 22.117], [9.968, 9.408, 18.447], [7.6, 1.267, 20.043], [4.072, 2.564, 23.589], [7.265, 7.467, 16.424], [4.077, 6.444, 22.116], [9.324, 0.08, 21.828], [9.822, 5.946, 13.788], [4.071, 5.007, 23.647], [8.984, 7.287, 17.47], [2.317, 2.604, 21.637], [0.577, 5.004, 23.652], [9.319, 7.858, 21.636], [5.826, 0.081, 21.825], [8.654, 1.392, 17.776], [0.196, 1.255, 19.852], [7.41, 3.261, 16.162], [3.573, 0.301, 18.58], [4.106, 9.185, 19.749], [1.896, 9.635, 19.056], [5.826, 9.109, 23.214], [5.82, 2.607, 21.634], [1.511, 2.725, 16.284], [7.572, 5.009, 23.651], [5.853, 8.343, 19.606], [8.012, 9.499, 16.608], [0.567, 2.562, 23.592], [9.321, 3.859, 23.226], [5.815, 4.291, 16.184], [5.825, 5.328, 21.832], [2.022, 1.471, 17.892], [7.574, 6.447, 22.122], [5.19, 3.704, 18.195], [6.633, 5.77, 17.511], [2.328, 9.106, 23.214], [0.578, 6.441, 22.119], [4.076, 8.051, 16.067], [9.868, 3.59, 18.019], [2.333, 7.853, 21.63], [7.566, 2.566, 23.594], [4.081, 7.815, 23.587], [9.325, 5.332, 21.839], [2.442, 7.778, 19.454], [4.074, 1.195, 22.114], [7.831, 6.157, 13.396], [0.596, 7.016, 19.882], [7.401, 6.718, 19.958], [4.366, 6.544, 19.866], [0.582, 7.812, 23.586], [4.136, 1.559, 20.03], [2.325, 5.326, 21.829], [9.325, 9.11, 23.219], [4.092, 5.928, 15.959], [7.583, 9.243, 19.327], [0.575, 10.253, 23.645], [9.197, 2.537, 19.51], [6.061, 5.247, 19.271], [5.79, 0.601, 18.193], [2.322, 0.078, 21.826], [0.573, 1.194, 22.119], [2.323, 3.858, 23.222], [2.716, 1.262, 15.24], [5.826, 7.856, 21.63], [7.543, 0.02, 18.018], [4.206, 8.295, 11.862], [9.799, 9.054, 16.627], [2.921, 8.83, 14.637], [6.91, 5.789, 15.058], [8.977, 2.808, 16.684], [2.52, 7.11, 17.467], [2.193, 10.126, 15.619], [6.274, 10.153, 13.215], [0.669, 0.266, 18.406], [0.638, 10.326, 16.506], [1.573, 6.079, 15.142], [3.472, 9.772, 16.872], [5.464, 0.887, 12.233], [2.285, 3.473, 14.462], [0.81, 3.974, 12.658], [5.757, 8.459, 15.119], [6.361, 7.508, 12.759], [7.341, 3.811, 19.708], [9.136, 1.351, 11.984]]}, "structure_after_r2SCAN": {"cell_angstrom": [10.5, 10.5, 29.0], "elements": "O O O O O O Si O O O O Si O Si O O O O O O Si Si O O O Si O O Si Si O O Si O O O Si Si O O O Si O Si O Si O O O O O Si Si Si O O Si Si O Si O Si O Si O O O Si O O O Si O O O Hf O O O Hf Hf Hf O O O Hf Hf O O O O O O O O O O O Hf O O Hf O Hf O Hf O O Hf Hf O O Hf O O Hf Hf Hf O O O O O Hf Hf Hf O O O O O O Hf O O O Hf Hf O O Hf Hf O O Al Y Al O O Al O Al O Al O O O Al O Y O O O O", "tags": "10001101011011010100010001101011110100110100101110011000110110110010001012112222121121221212222111111221211221212112211222212111121221121112221211111111111111111111", "positions_angstrom": [[4.293, 1.722, 12.982], [0.661, 9.747, 8.324], [6.392, 0.08, 6.06], [7.056, 6.276, 7.949], [1.118, 1.694, 12.837], [6.718, 4.212, 9.79], [3.548, 4.322, 8.571], [0.089, 9.67, 12.292], [1.014, 5.761, 5.701], [2.032, 8.96, 10.662], [10.558, 2.974, 15.158], [2.032, 4.522, 6.0], [3.798, 6.357, 12.197], [6.216, 9.496, 10.018], [0.21, 8.219, 6.206], [8.621, 2.017, 9.575], [8.786, 9.761, 7.049], [3.743, 5.326, 9.805], [6.623, 9.384, 8.474], [3.448, 2.837, 9.218], [7.683, 5.137, 8.88], [2.876, 5.93, 16.292], [4.848, 4.446, 7.602], [6.923, 8.059, 6.124], [3.56, 4.6, 5.348], [10.252, 6.14, 9.755], [5.189, 4.206, 11.855], [0.083, 6.417, 8.113], [1.613, 10.164, 9.558], [8.781, 2.547, 8.074], [5.569, 8.084, 10.34], [2.67, 3.938, 11.797], [0.747, 7.06, 14.247], [0.334, 8.269, 15.178], [0.452, 0.403, 5.946], [5.036, 3.252, 14.991], [10.4, 6.648, 6.503], [6.131, 1.59, 6.627], [0.424, 5.017, 10.646], [8.406, 8.254, 14.145], [1.228, 3.154, 5.551], [3.774, 2.577, 14.228], [7.602, 1.926, 7.186], [0.953, 1.858, 6.512], [10.349, 7.595, 10.578], [5.069, 4.354, 5.995], [8.627, 5.951, 9.894], [5.137, 10.484, 10.821], [6.806, 2.146, 11.466], [2.431, 1.623, 7.122], [10.278, 2.245, 7.566], [0.249, 0.759, 11.941], [8.11, 1.224, 10.851], [3.51, 1.493, 8.314], [5.62, 2.829, 5.675], [5.017, 1.381, 7.78], [6.996, 8.889, 13.605], [6.639, 3.857, 11.356], [8.871, 6.285, 6.016], [3.79, 4.967, 11.415], [0.767, 0.752, 10.384], [7.275, 6.494, 6.358], [7.762, 4.541, 12.278], [0.777, 8.383, 11.603], [2.263, 4.556, 7.612], [8.531, 4.134, 7.942], [7.628, 10.217, 10.596], [10.399, 9.663, 6.879], [6.222, 5.468, 5.603], [3.064, 0.186, 9.123], [1.412, 7.541, 12.817], [7.186, 9.444, 6.938], [2.571, 4.577, 17.045], [4.503, 10.462, 23.433], [6.013, 8.248, 17.405], [9.635, 8.003, 19.197], [9.739, 2.816, 21.431], [7.999, 8.022, 23.387], [8.005, 10.465, 23.436], [6.25, 4.063, 23.015], [6.35, 2.387, 19.236], [8.002, 1.405, 21.91], [10.342, 9.593, 18.261], [8.043, 1.449, 19.832], [4.501, 2.769, 23.382], [7.653, 7.631, 16.212], [4.505, 6.65, 21.909], [9.752, 0.286, 21.622], [10.055, 6.038, 13.719], [4.5, 5.213, 23.441], [9.346, 7.426, 17.309], [2.745, 2.809, 21.43], [1.006, 5.209, 23.445], [9.747, 8.063, 21.43], [6.254, 0.286, 21.618], [8.997, 1.57, 17.545], [0.574, 1.419, 19.667], [7.756, 3.46, 16.027], [3.942, 0.488, 18.391], [4.505, 9.381, 19.562], [2.284, 9.795, 18.88], [6.255, 9.315, 23.008], [6.248, 2.813, 21.427], [1.732, 2.959, 16.239], [8.0, 5.214, 23.445], [6.238, 8.526, 19.39], [8.401, 9.651, 16.418], [0.996, 2.767, 23.386], [9.749, 4.064, 23.02], [6.168, 4.495, 15.999], [6.254, 5.534, 21.625], [2.377, 1.642, 17.777], [8.002, 6.653, 21.915], [5.6, 3.891, 18.042], [6.999, 5.966, 17.334], [2.756, 9.312, 23.008], [1.006, 6.647, 21.913], [4.444, 8.226, 15.89], [10.467, 3.546, 17.661], [2.761, 8.058, 21.423], [7.995, 2.771, 23.388], [4.509, 8.02, 23.381], [9.754, 5.537, 21.633], [2.855, 7.954, 19.273], [4.502, 1.4, 21.908], [8.088, 6.304, 13.156], [1.006, 7.192, 19.692], [7.828, 6.892, 19.763], [4.796, 6.742, 19.671], [1.011, 8.018, 23.38], [4.576, 1.732, 19.829], [2.754, 5.531, 21.623], [9.753, 9.316, 23.013], [4.431, 6.106, 15.767], [7.979, 9.415, 19.139], [1.004, 10.458, 23.438], [9.615, 2.705, 19.269], [6.49, 5.416, 19.093], [6.195, 0.755, 17.999], [2.75, 0.283, 21.619], [1.001, 1.399, 21.912], [2.752, 4.063, 23.015], [3.021, 1.491, 15.238], [6.255, 8.062, 21.423], [7.934, 0.169, 17.817], [4.179, 8.308, 11.884], [10.177, 9.241, 16.45], [3.306, 9.036, 14.425], [7.23, 5.965, 14.866], [9.332, 2.92, 16.375], [2.898, 7.288, 17.299], [2.563, 10.325, 15.436], [6.582, 10.357, 13.155], [1.064, 0.418, 18.233], [1.007, 10.502, 16.325], [1.848, 6.198, 15.07], [3.834, 9.938, 16.692], [5.583, 0.954, 12.204], [2.548, 3.656, 14.398], [0.881, 3.871, 12.734], [6.122, 8.595, 14.96], [6.611, 7.666, 12.599], [7.828, 3.981, 19.444], [9.222, 1.348, 11.984]]}, "run_times": ["melt and quench of 2 cells with the learned potential PET-MAD, 64 runs (164 atoms): 2,008 to 5,995 s each on 4 vCPUs (AMD EPYC, Intel Xeon).", "r²SCAN relaxation, 128 runs (164 atoms): 88 to 833 s each on 16 vCPUs (AMD EPYC, Intel Xeon).", "HSE06 single point, 4 runs (164 atoms): 411 to 614 s each on 16 vCPUs (AMD EPYC)."]}